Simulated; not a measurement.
{"material": "amorphous Mg₀.₇Si₀.₃O₁.₃ on Si", "family": "amorphous insulators on silicon, germanium and other cubic channels", "design": {"channel": "Si", "host": "Mg", "guest": "Si", "share": 0.3, "nitrogen": 0}, "what": "one cell of amorphous Mg₀.₇Si₀.₃O₁.₃", "formula": "Mg38O70Si16", "method": "Quenched from the melt with the learned potential PET-MAD, which also gave the vibrations, and relaxed with its cell in r²SCAN (our DFT code). The gap with vibrations is from one snapshot, so its difference from the gap at rest is noisy. A gap is at Γ. It passes over one filled level for every 20 anions, and up to as many empty ones that are spread over fewer than ten atoms. The optical permittivity is from r²SCAN in VASP.", "check_against_measurements": {"summary": "This method failed its check, against internal photoemission from one group on 12 channels and photoemission from seven groups on silicon. Between channels, a change in the insulator's conduction edge over the channel's valence edge was 0.68 eV off (root mean square), where 0.5 was allowed and predicting no change gives 0.70. A change of insulator was 0.69 eV off for electrons, against 0.64, and 0.87 for holes, against 0.92. Without silica, both were about twice as far off as predicting no change. Against internal photoemission, the conduction edges of insulators other than silica lay 0.5 eV too low on silicon, on average, and 0.5 eV too high on germanium. Barriers for holes were 0.7 eV too high on average, and Al₂O₃'s and HfO₂'s on silicon 0.9 to 2.3 eV too high. Nine of the alloy channels weren't compared, SiGe among them. The channel's gap, which the barrier for electrons subtracts, is unchecked, as are the density, the permittivity and the bonds.", "properties": {}}, "caveats": ["By our own rule, a cell is partly crystallised if its cations' strongest Bragg peak is over half a perfect crystal's. Glassy ones have 0.15 to 0.4 of it, and some lie between.", "The hybrid's gaps of these glasses can miss those of real films by about 2 eV either way. Silica's is 9.9 eV against a measured 8.9 (Afanas'ev and Stesmans, 2000)."], "quench_ps": 14.4, "partly_crystallised": false, "density_g_cm3": 2.82, "optical_permittivity_zz": 2.641, "gap_ev": {"r2scan": 4.151, "hse06": 5.197, "dielectric_dependent_pbe0": 7.189, "dielectric_dependent_pbe0_with_vibrations": 6.988}, "cations": {"Mg": {"anions_around": 4.658, "median_bond_angstrom": 2.029}, "Si": {"anions_around": 4.0, "median_bond_angstrom": 1.621}}, "largest_force_left_ev_angstrom": 0.038, "structure_from_learned_potential": {"lattice_angstrom": [[11.371, 0.0, 0.0], [0.0, 11.371, 0.0], [0.0, 0.0, 11.371]], "sites_fractional": [["Mg", 0.2139, 0.3874, 0.8363], ["O", 0.7988, 0.0216, 0.4817], ["O", 0.3776, 0.0259, 0.6492], ["O", 0.7243, 0.7408, 0.0361], ["Mg", 0.2895, 0.6962, 0.5092], ["Mg", 0.6786, 0.2996, 0.9861], ["O", 0.775, 0.8058, 0.6201], ["Si", 0.6778, 0.9929, 0.4158], ["Mg", 0.7115, 0.8719, 0.208], ["Mg", 0.9582, 0.9081, 0.2164], ["Mg", 0.8693, 0.6273, 0.1752], ["O", 0.8511, 0.4662, 0.6453], ["O", 0.7335, 0.3982, 0.457], ["O", 0.5665, 0.5674, 0.957], ["Si", 0.1619, 0.2003, 0.4671], ["Mg", 0.8574, 0.7329, 0.7554], ["Mg", 0.7429, 0.5657, 0.991], ["O", 0.4887, 0.4428, 0.3184], ["Mg", 0.5684, 0.723, 0.8832], ["Mg", 0.0823, 0.5969, 0.038], ["O", 0.1738, 0.6717, 0.9165], ["Si", 0.1634, 0.3629, 0.1178], ["O", 0.0565, 0.2815, 0.1674], ["O", 0.451, 0.817, 0.9655], ["O", 0.8463, 0.2672, 0.2662], ["Si", 0.3387, 0.1616, 0.1332], ["O", 0.9889, 0.2629, 0.8362], ["Si", 0.1848, 0.7626, 0.2265], ["O", 0.7709, 0.4123, 0.9039], ["O", 0.1894, 0.451, 0.2269], ["Si", 0.5457, 0.332, 0.651], ["O", 0.2313, 0.8488, 0.5625], ["O", 0.4741, 0.7313, 0.7317], ["Mg", 0.2834, 0.795, 0.9584], ["O", 0.6307, 0.642, 0.4819], ["O", 0.712, 0.6505, 0.7913], ["O", 0.6799, 0.9329, 0.921], ["O", 0.4457, 0.7827, 0.4802], ["O", 0.5508, 0.0333, 0.4675], ["Mg", 0.6262, 0.7164, 0.6488], ["Mg", 0.0641, 0.8388, 0.5923], ["O", 0.8645, 0.7733, 0.29], ["O", 0.2701, 0.2201, 0.8501], ["Si", 0.1352, 0.6441, 0.7824], ["Mg", 0.7093, 0.4824, 0.7607], ["Mg", 0.4397, 0.2289, 0.9028], ["Si", 0.2309, 0.0004, 0.2919], ["Mg", 0.0238, 0.6578, 0.3541], ["Mg", 0.9482, 0.4327, 0.8991], ["Si", 0.792, 0.8551, 0.9848], ["O", 0.6865, 0.0397, 0.2847], ["O", 0.5403, 0.4739, 0.6723], ["Si", 0.6982, 0.0599, 0.8503], ["O", 0.3572, 0.9464, 0.3185], ["O", 0.0486, 0.0609, 0.9362], ["Mg", 0.9966, 0.1659, 0.6779], ["O", 0.0367, 0.7413, 0.74], ["O", 0.2181, 0.6814, 0.3389], ["Mg", 0.8156, 0.7508, 0.4605], ["Mg", 0.0005, 0.5427, 0.6027], ["O", 0.8353, 0.0978, 0.8495], ["O", 0.064, 0.7071, 0.1742], ["O", 0.5119, 0.3025, 0.5177], ["O", 0.2806, 0.2846, 0.094], ["Mg", 0.4565, 0.7713, 0.1356], ["Mg", 0.2226, 0.0719, 0.9186], ["O", 0.223, 0.9129, 0.85], ["Mg", 0.0411, 0.913, 0.8308], ["Mg", 0.5641, 0.5356, 0.1989], ["O", 0.1331, 0.8942, 0.2737], ["O", 0.1247, 0.4264, 0.9969], ["O", 0.2693, 0.3019, 0.4463], ["O", 0.9802, 0.6995, 0.5119], ["Si", 0.7957, 0.3522, 0.5772], ["O", 0.2454, 0.6461, 0.6914], ["Si", 0.5554, 0.7386, 0.4051], ["O", 0.2275, 0.078, 0.1725], ["Mg", 0.3057, 0.1905, 0.6868], ["Mg", 0.0601, 0.4026, 0.3397], ["O", 0.207, 0.0772, 0.4095], ["Si", 0.9372, 0.2, 0.1811], ["Si", 0.2514, 0.4283, 0.5328], ["O", 0.8878, 0.8427, 0.8831], ["O", 0.0698, 0.5145, 0.7739], ["Mg", 0.5322, 0.0868, 0.6311], ["O", 0.987, 0.9832, 0.6733], ["Mg", 0.8175, 0.969, 0.6431], ["Mg", 0.5203, 0.9707, 0.0035], ["O", 0.1169, 0.4663, 0.5003], ["Mg", 0.3294, 0.8637, 0.7141], ["O", 0.0465, 0.2435, 0.4036], ["Mg", 0.5084, 0.0258, 0.2728], ["O", 0.6135, 0.1458, 0.9253], ["O", 0.5506, 0.9113, 0.1571], ["O", 0.4085, 0.5436, 0.1131], ["O", 0.9193, 0.5717, 0.0118], ["Mg", 0.3981, 0.5675, 0.7319], ["O", 0.7274, 0.5172, 0.1699], ["O", 0.39, 0.095, 0.0171], ["Mg", 0.4343, 0.2916, 0.3675], ["O", 0.5123, 0.3516, 0.0035], ["O", 0.8836, 0.2003, 0.0453], ["O", 0.6594, 0.8448, 0.3937], ["O", 0.8797, 0.2387, 0.5668], ["Mg", 0.5686, 0.4758, 0.468], ["O", 0.2835, 0.7817, 0.1307], ["O", 0.5229, 0.6895, 0.2757], ["O", 0.43, 0.1763, 0.2401], ["Mg", 0.3638, 0.9425, 0.4945], ["O", 0.9411, 0.5195, 0.3039], ["O", 0.8386, 0.9265, 0.0963], ["Mg", 0.7972, 0.4257, 0.2979], ["O", 0.6694, 0.0359, 0.7147], ["Si", 0.4546, 0.485, 0.9888], ["O", 0.6886, 0.3127, 0.671], ["O", 0.3603, 0.4811, 0.8816], ["Mg", 0.3357, 0.5329, 0.284], ["O", 0.4813, 0.2343, 0.7305], ["Si", 0.9461, 0.1571, 0.9215], ["Mg", 0.8885, 0.1585, 0.4045], ["O", 0.1513, 0.183, 0.6059], ["O", 0.9615, 0.0776, 0.2475], ["O", 0.2823, 0.3887, 0.6647], ["O", 0.3404, 0.527, 0.4808]]}, "structure_after_r2scan": {"lattice_angstrom": [[11.273, 0.064, -0.071], [0.064, 11.129, -0.07], [-0.071, -0.07, 11.703]], "sites_fractional": [["Mg", 0.2149, 0.3897, 0.8403], ["O", 0.8052, 0.0173, 0.4769], ["O", 0.3748, 0.0241, 0.6491], ["O", 0.7417, 0.7331, 0.054], ["Mg", 0.2956, 0.699, 0.4893], ["Mg", 0.6863, 0.2908, 0.9869], ["O", 0.7732, 0.8053, 0.6173], ["Si", 0.678, 0.9973, 0.4164], ["Mg", 0.7171, 0.877, 0.2064], ["Mg", 0.9638, 0.9071, 0.2085], ["Mg", 0.8545, 0.6259, 0.1719], ["O", 0.8536, 0.4723, 0.6385], ["O", 0.7314, 0.3953, 0.4557], ["O", 0.5671, 0.5758, 0.9565], ["Si", 0.1603, 0.2081, 0.4694], ["Mg", 0.8494, 0.7369, 0.755], ["Mg", 0.7391, 0.5573, 0.9939], ["O", 0.4755, 0.4438, 0.3225], ["Mg", 0.5624, 0.7245, 0.8684], ["Mg", 0.0747, 0.5991, 0.042], ["O", 0.1451, 0.6891, 0.9227], ["Si", 0.1591, 0.3614, 0.1176], ["O", 0.0556, 0.2738, 0.1585], ["O", 0.4483, 0.8147, 0.9594], ["O", 0.8446, 0.2673, 0.2632], ["Si", 0.3394, 0.1621, 0.134], ["O", 0.9855, 0.2552, 0.8416], ["Si", 0.1934, 0.7642, 0.2226], ["O", 0.7698, 0.4071, 0.9004], ["O", 0.1828, 0.4511, 0.2255], ["Si", 0.5494, 0.3311, 0.6511], ["O", 0.2303, 0.8431, 0.5581], ["O", 0.473, 0.7326, 0.7215], ["Mg", 0.279, 0.7949, 0.954], ["O", 0.6308, 0.6409, 0.476], ["O", 0.7081, 0.6523, 0.7884], ["O", 0.6819, 0.9131, 0.919], ["O", 0.4481, 0.786, 0.4728], ["O", 0.5563, 0.0386, 0.4768], ["Mg", 0.6241, 0.7129, 0.6418], ["Mg", 0.0637, 0.839, 0.5938], ["O", 0.8633, 0.7802, 0.2857], ["O", 0.273, 0.2189, 0.8475], ["Si", 0.1264, 0.6411, 0.7923], ["Mg", 0.715, 0.4801, 0.7594], ["Mg", 0.4427, 0.2266, 0.9008], ["Si", 0.2338, 0.0056, 0.2959], ["Mg", 0.0073, 0.6778, 0.3414], ["Mg", 0.9501, 0.4271, 0.9057], ["Si", 0.7992, 0.8464, 0.99], ["O", 0.6824, 0.0455, 0.2893], ["O", 0.5442, 0.475, 0.6775], ["Si", 0.698, 0.0444, 0.8537], ["O", 0.3618, 0.9515, 0.3243], ["O", 0.0505, 0.0564, 0.9469], ["Mg", 0.9977, 0.1684, 0.681], ["O", 0.0224, 0.7194, 0.7236], ["O", 0.2376, 0.6778, 0.3255], ["Mg", 0.814, 0.7623, 0.4581], ["Mg", 0.9992, 0.5651, 0.5998], ["O", 0.8342, 0.0851, 0.8596], ["O", 0.067, 0.7134, 0.1753], ["O", 0.5083, 0.3057, 0.5217], ["O", 0.2817, 0.2875, 0.0942], ["Mg", 0.4631, 0.7611, 0.1237], ["Mg", 0.2238, 0.0725, 0.9162], ["O", 0.2208, 0.9131, 0.8435], ["Mg", 0.0402, 0.9116, 0.8362], ["Mg", 0.5612, 0.5255, 0.2058], ["O", 0.1395, 0.8943, 0.2777], ["O", 0.1248, 0.4275, 0.0002], ["O", 0.2702, 0.3088, 0.4537], ["O", 0.9805, 0.7143, 0.4983], ["Si", 0.7981, 0.3542, 0.5726], ["O", 0.2452, 0.6586, 0.7204], ["Si", 0.557, 0.7391, 0.3989], ["O", 0.2291, 0.081, 0.1791], ["Mg", 0.305, 0.1912, 0.6872], ["Mg", 0.0644, 0.4193, 0.3478], ["O", 0.2061, 0.0822, 0.4115], ["Si", 0.9343, 0.1986, 0.1791], ["Si", 0.2569, 0.4343, 0.5434], ["O", 0.8957, 0.8285, 0.8916], ["O", 0.0748, 0.5042, 0.7874], ["Mg", 0.5326, 0.0798, 0.6379], ["O", 0.9854, 0.9818, 0.6818], ["Mg", 0.8165, 0.9723, 0.6376], ["Mg", 0.5194, 0.9682, 0.0026], ["O", 0.1249, 0.4835, 0.5067], ["Mg", 0.3237, 0.851, 0.7108], ["O", 0.0473, 0.2556, 0.4017], ["Mg", 0.5088, 0.0216, 0.266], ["O", 0.6102, 0.1312, 0.9271], ["O", 0.5541, 0.9081, 0.151], ["O", 0.4132, 0.5443, 0.1089], ["O", 0.9144, 0.56, 0.0211], ["Mg", 0.394, 0.5648, 0.7252], ["O", 0.7216, 0.5053, 0.1693], ["O", 0.3865, 0.0935, 0.0192], ["Mg", 0.4343, 0.2863, 0.3722], ["O", 0.5183, 0.3514, 0.9989], ["O", 0.8767, 0.1998, 0.0457], ["O", 0.6597, 0.8471, 0.3898], ["O", 0.8845, 0.2377, 0.5638], ["Mg", 0.5524, 0.4794, 0.4733], ["O", 0.2862, 0.7852, 0.1247], ["O", 0.5265, 0.6893, 0.2719], ["O", 0.4335, 0.1783, 0.2375], ["Mg", 0.3624, 0.9443, 0.4974], ["O", 0.9361, 0.5268, 0.3051], ["O", 0.8405, 0.9333, 0.0925], ["Mg", 0.7951, 0.4262, 0.3018], ["O", 0.6705, 0.0261, 0.7205], ["Si", 0.4591, 0.4875, 0.9851], ["O", 0.6945, 0.3107, 0.6652], ["O", 0.3614, 0.4857, 0.8824], ["Mg", 0.3327, 0.5314, 0.2625], ["O", 0.4874, 0.2334, 0.7309], ["Si", 0.9439, 0.1512, 0.9274], ["Mg", 0.891, 0.1613, 0.3997], ["O", 0.1485, 0.1869, 0.6034], ["O", 0.9633, 0.0764, 0.2467], ["O", 0.2823, 0.389, 0.671], ["O", 0.3556, 0.5334, 0.512]]}, "run_times": ["r²SCAN and HSE06 on the channel's crystal in our DFT code (8 atoms): 26 s on 16 vCPUs (Intel Xeon).", "melt, quench and vibrations of the glass with PET-MAD, 6 runs (124 atoms): 2,793 to 3,827 s each on 4 vCPUs (AMD EPYC).", "r²SCAN relaxation of the glass in our DFT code, 6 runs (124 atoms): 147 to 289 s each on 16 vCPUs (AMD EPYC, Intel Xeon).", "levels of the glass in our DFT code, once with HSE06 and twice with dielectric-dependent PBE0, 6 runs (124 atoms): 283 to 440 s each on 16 vCPUs (AMD EPYC, Intel Xeon).", "melt and quench of the insulator on the channel with PET-MAD, 10 runs (242 atoms): 721 to 1,336 s each on 16 vCPUs (AMD EPYC, Intel Xeon).", "r²SCAN relaxation of the stack in our DFT code, 10 runs (242 atoms): 90 to 285 s each on 16 vCPUs (AMD EPYC, Intel Xeon)."]}